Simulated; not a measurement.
{"material": "amorphous SiO₂/largely crystalline HfO₂ with an oxide layer of 75% Rb and 25% U", "family": "dipole layers between amorphous silica and largely crystalline hafnia", "design": {"dopant": "Rb", "codopant": "U", "share": 25}, "added_cations_1e14_per_cm2": {"Rb": 5.44, "U": 1.81}, "method": "Learned potentials made this structure. NEP89 quenched the two films, and PET-MAD relaxed them, and then, with every mass set to 25 u, melted the middle of the stack at 5000 K, held it at 3200 K for 4.5 ps, cooled it to 1400 K in 9 ps and then to 100 K, and relaxed it. r²SCAN at 500 eV (PAW, Γ point, dipole correction) then relaxed it for up to 12 steps, towards 0.12 eV/Å. Atoms tagged 0 stayed where the potentials put them, and those tagged 2 moved as one body. The undoped stacks' and crystalline oxides' values were calculated beforehand in the DFT code, with the same PAW files. A threshold shift is the vacuum step of a blank, which is the same stack with a layer of HfO₂, less this stack's.", "check_against_measurements": "This method missed its check: for six elements, differences between mean shifts were 0.32 V off, where 0.25 was allowed and predicting no change gives 0.44. That supports a large change's direction, and not its size. The other quantities are unchecked. No measured shift was compared for Rb. No measured shift was compared for U.", "limits": "There is no silicon channel, gate metal or fixed charge, and the layer was put at the interface by hand. The potentials have no explicit long-range electrostatics. PET-MAD's energies favour large dipoles more than r²SCAN's do, so it probably exaggerates differences between layers. The slab's free faces can set its gap. The melt's height is fixed by an assumed volume for each oxide, which the added thickness mostly repeats.", "note": "This is one small glass. Its step scatters from glass to glass by 0.6 to 1.2 V, depending on the layer, so only the mean of many is a prediction. A state's shares are as the DFT code divides it among the atoms, and another division would give other shares.", "zero_of_the_shifts": "The blank only adds HfO₂ to HfO₂, which should shift nothing, yet its vacuum step lies 0.26 ± 0.05 V from that of the stack with no layer, for an unknown cause. So the zero of these shifts is unsure by about that much, and those from the blank were mostly more negative than the measured ones.", "threshold_shift_of_all_cells_V": {"mean": -1.321, "standard_error": 0.109, "cells": 113, "mean_from_the_stack_with_no_layer": -1.048}, "r2SCAN": {"vacuum_step_hafnia_less_silica_eV": -1.649, "slab_gap_eV": 0.869, "highest_filled_state_shares": {"O": 0.94, "Si": 0.05, "Hf": 0.0, "Rb": 0.01, "U": 0.0}, "lowest_empty_state_shares": {"O": 0.1, "Si": 0.0, "Hf": 0.0, "Rb": 0.0, "U": 0.9}, "threshold_shift_V": 0.1, "largest_force_left_eV_per_angstrom": 0.087, "dopants": {"Rb": {"effective_coordination_number": 5.95, "oxygen_bond_angstrom": 2.951, "share_of_its_oxygens_on_Si": 0.75, "share_of_its_oxygens_on_Hf": 0.31}, "U": {"effective_coordination_number": 3.48, "oxygen_bond_angstrom": 1.93, "share_of_its_oxygens_on_Si": 0.12, "share_of_its_oxygens_on_Hf": 0.5}}, "Si_O_Si_bridges": 43, "oxygens_on_one_Si": 11, "O_O_bonds": 0}, "structure_from_the_learned_potentials": {"cell_angstrom": [10.5, 10.5, 30.0], "elements": "O O Si O O O O O O O Si O O O Si Si O O Si Si O O Si Si O O Si O Si Si O Si Si Si Si Si O Si Si O Si O Si O O O O O Si O O O O O O Si O O O O O O O Si O O Si O O O O O Hf O O Hf O O O O O Hf Hf Hf O Hf O O O O Hf O O O Hf O O Hf Hf O O O O O O O Hf O O O Hf Hf Hf O O O O O O O O Hf O O O Hf Hf Hf O Hf O Hf O O Hf O O O O Hf Hf Hf O O O O O O Rb U O O Rb Rb Rb O U O Rb O Rb", "tags": "01011101001011010000100101111100011100000000010100001111011111011111100021121221221111222221221111221121121221112112212122112112122221121122122111111111111111111", "positions_angstrom": [[8.918, 8.432, 8.508], [3.422, 0.102, 12.463], [9.775, 1.052, 7.275], [8.07, 10.144, 10.286], [7.261, 3.995, 15.104], [5.764, 0.466, 11.18], [4.837, 8.443, 8.106], [9.073, 6.396, 16.454], [6.283, 1.078, 8.722], [0.777, 1.049, 6.687], [5.677, 7.745, 12.633], [5.702, 6.305, 5.678], [0.399, 9.716, 10.095], [4.966, 6.325, 10.038], [7.134, 6.383, 6.55], [3.169, 9.379, 17.534], [3.78, 4.45, 5.423], [2.109, 9.531, 5.562], [1.842, 8.138, 6.404], [5.511, 2.351, 8.077], [7.263, 7.998, 12.43], [2.535, 3.349, 7.377], [4.111, 5.93, 6.074], [8.103, 3.962, 10.701], [6.579, 3.515, 7.854], [10.256, 2.304, 13.841], [0.631, 0.881, 9.988], [3.934, 4.37, 11.653], [8.426, 7.118, 15.127], [9.32, 9.15, 9.982], [4.159, 5.885, 7.698], [8.142, 3.76, 7.576], [2.794, 3.078, 8.946], [0.057, 2.76, 12.363], [2.326, 4.674, 11.421], [8.527, 7.01, 12.1], [8.94, 2.442, 6.975], [2.239, 0.499, 6.261], [9.228, 8.556, 6.918], [8.087, 7.658, 6.148], [5.133, 6.892, 8.541], [8.111, 5.044, 6.551], [3.501, 2.99, 6.112], [4.367, 2.756, 9.145], [4.866, 2.257, 6.602], [0.213, 1.387, 11.44], [2.849, 6.98, 5.755], [6.45, 4.235, 10.883], [3.508, 9.333, 8.436], [3.264, 0.193, 7.542], [6.653, 6.576, 8.092], [2.259, 8.384, 7.973], [9.45, 8.035, 11.179], [1.798, 6.121, 11.633], [1.526, 3.508, 12.248], [4.369, 10.086, 11.345], [0.204, 7.961, 6.46], [2.205, 4.298, 9.786], [7.744, 2.221, 10.662], [5.504, 6.119, 12.583], [4.878, 8.53, 11.497], [6.177, 10.016, 16.298], [8.663, 4.085, 9.087], [6.989, 0.896, 10.2], [3.533, 9.881, 9.922], [8.32, 5.733, 11.18], [5.241, 5.224, 11.228], [1.901, 1.734, 9.425], [9.427, 3.684, 11.658], [9.102, 10.183, 6.666], [2.8, 1.732, 5.33], [9.939, 0.973, 8.895], [10.373, 8.04, 24.244], [6.657, 2.382, 19.722], [6.815, 7.934, 17.941], [6.873, 2.792, 24.246], [5.189, 4.942, 20.914], [1.626, 4.085, 24.618], [3.373, 1.317, 22.856], [9.46, 8.667, 18.319], [10.371, 9.292, 22.66], [3.373, 2.791, 24.244], [3.249, 4.149, 20.439], [3.411, 8.921, 20.626], [6.835, 6.677, 15.148], [7.933, 9.672, 17.163], [8.623, 1.646, 24.67], [3.373, 6.568, 22.858], [6.874, 6.567, 22.858], [8.621, 9.335, 24.618], [8.623, 5.455, 23.145], [8.452, 10.423, 21.022], [10.374, 6.57, 22.854], [1.622, 1.644, 24.668], [10.447, 4.495, 20.462], [3.886, 0.314, 17.893], [3.76, 8.306, 18.641], [5.468, 8.19, 15.91], [3.373, 8.041, 24.245], [5.122, 1.645, 24.67], [1.66, 9.768, 17.897], [8.634, 5.282, 21.114], [10.372, 1.318, 22.857], [3.504, 5.403, 18.965], [1.479, 8.336, 20.558], [5.124, 6.895, 24.67], [5.133, 6.499, 18.877], [6.872, 9.29, 22.661], [10.372, 4.042, 22.664], [3.854, 4.591, 15.159], [6.737, 9.136, 20.556], [8.51, 1.279, 19.427], [6.874, 8.04, 24.245], [1.429, 3.065, 20.079], [8.664, 1.014, 17.472], [5.119, 4.086, 24.618], [8.619, 4.087, 24.62], [1.697, 5.352, 21.091], [6.873, 1.318, 22.858], [5.217, 7.724, 20.555], [8.625, 6.894, 24.67], [5.123, 0.205, 23.145], [6.951, 5.454, 18.914], [2.393, 0.286, 20.572], [3.373, 4.041, 22.66], [5.366, 1.619, 18.334], [7.071, 4.177, 20.507], [1.622, 0.205, 23.143], [4.934, 6.362, 16.852], [5.123, 5.455, 23.146], [5.122, 9.335, 24.618], [8.621, 0.206, 23.145], [6.872, 4.04, 22.662], [5.05, 10.274, 21.023], [8.597, 6.787, 18.453], [1.621, 9.336, 24.616], [9.039, 3.125, 19.88], [8.404, 7.86, 20.399], [3.373, 9.29, 22.661], [10.373, 2.791, 24.246], [10.134, 9.03, 20.304], [1.622, 5.456, 23.146], [1.622, 6.895, 24.67], [8.467, 8.726, 15.439], [6.845, 10.452, 18.952], [9.121, 6.78, 13.66], [10.416, 0.458, 19.637], [3.889, 2.486, 19.387], [9.744, 3.411, 16.182], [5.628, 4.641, 15.506], [1.474, 2.147, 17.4], [10.199, 5.689, 18.916], [2.63, 1.772, 14.307], [1.608, 8.506, 12.674], [0.223, 6.132, 9.324], [5.127, 8.323, 14.016], [1.866, 1.255, 18.94], [5.488, 2.933, 16.92], [7.962, 0.568, 13.456], [3.501, 8.75, 16.116], [1.69, 6.393, 16.988]]}, "structure_after_r2SCAN": {"cell_angstrom": [10.5, 10.5, 30.0], "elements": "O O Si O O O O O O O Si O O O Si Si O O Si Si O O Si Si O O Si O Si Si O Si Si Si Si Si O Si Si O Si O Si O O O O O Si O O O O O O Si O O O O O O O Si O O Si O O O O O Hf O O Hf O O O O O Hf Hf Hf O Hf O O O O Hf O O O Hf O O Hf Hf O O O O O O O Hf O O O Hf Hf Hf O O O O O O O O Hf O O O Hf Hf Hf O Hf O Hf O O Hf O O O O Hf Hf Hf O O O O O O Rb U O O Rb Rb Rb O U O Rb O Rb", "tags": "01011101001011010000100101111100011100000000010100001111011111011111100021121221221111222221221111221121121221112112212122112112122221121122122111111111111111111", "positions_angstrom": [[8.918, 8.432, 8.508], [3.429, 0.158, 12.432], [9.775, 1.052, 7.275], [8.12, 10.171, 10.277], [7.33, 4.325, 14.688], [5.79, 0.43, 11.167], [4.837, 8.443, 8.106], [9.301, 6.673, 16.238], [6.283, 1.078, 8.722], [0.777, 1.049, 6.687], [5.771, 7.838, 12.51], [5.702, 6.305, 5.678], [0.459, 9.738, 10.038], [4.997, 6.318, 10.05], [7.134, 6.383, 6.55], [3.421, 9.699, 17.258], [3.78, 4.45, 5.423], [2.109, 9.531, 5.562], [1.842, 8.138, 6.404], [5.511, 2.351, 8.077], [7.318, 7.94, 12.103], [2.535, 3.349, 7.377], [4.111, 5.93, 6.074], [8.141, 3.967, 10.708], [6.579, 3.515, 7.854], [10.358, 2.268, 13.85], [0.652, 0.896, 9.968], [3.951, 4.414, 11.701], [8.607, 7.353, 14.929], [9.37, 9.19, 9.931], [4.159, 5.885, 7.698], [8.142, 3.76, 7.576], [2.794, 3.078, 8.946], [0.099, 2.74, 12.37], [2.34, 4.705, 11.42], [8.645, 7.02, 11.935], [8.94, 2.442, 6.975], [2.239, 0.499, 6.261], [9.228, 8.556, 6.918], [8.087, 7.658, 6.148], [5.133, 6.892, 8.541], [8.111, 5.044, 6.551], [3.501, 2.99, 6.112], [4.367, 2.756, 9.145], [4.866, 2.257, 6.602], [0.242, 1.385, 11.427], [2.849, 6.98, 5.755], [6.511, 4.305, 11.048], [3.508, 9.333, 8.436], [3.264, 0.193, 7.542], [6.653, 6.576, 8.092], [2.259, 8.384, 7.973], [9.576, 8.042, 11.067], [1.817, 6.155, 11.624], [1.541, 3.53, 12.232], [4.362, 10.106, 11.32], [0.204, 7.961, 6.46], [2.247, 4.313, 9.793], [7.699, 2.246, 10.639], [5.478, 6.209, 12.646], [4.816, 8.522, 11.433], [6.437, 10.399, 16.108], [8.663, 4.085, 9.087], [7.001, 0.893, 10.183], [3.518, 9.914, 9.907], [8.484, 5.707, 11.074], [5.255, 5.266, 11.271], [1.906, 1.752, 9.412], [9.398, 3.614, 11.727], [9.102, 10.183, 6.666], [2.8, 1.732, 5.33], [9.939, 0.973, 8.895], [10.673, 8.37, 23.963], [6.94, 2.759, 19.304], [7.09, 8.254, 17.662], [7.173, 3.122, 23.965], [5.48, 5.258, 20.633], [1.926, 4.415, 24.337], [3.673, 1.646, 22.576], [9.742, 8.994, 18.039], [10.672, 9.621, 22.379], [3.673, 3.12, 23.963], [3.55, 4.459, 20.156], [3.709, 9.263, 20.346], [7.025, 6.929, 14.97], [8.221, 10.006, 16.907], [8.923, 1.976, 24.39], [3.673, 6.897, 22.578], [7.174, 6.896, 22.577], [8.922, 9.665, 24.337], [8.924, 5.784, 22.865], [8.756, 10.757, 20.75], [10.674, 6.899, 22.574], [1.922, 1.974, 24.388], [10.738, 4.823, 20.19], [4.139, 0.639, 17.602], [4.037, 8.638, 18.362], [5.75, 8.53, 15.745], [3.673, 8.37, 23.964], [5.423, 1.974, 24.389], [1.915, 10.109, 17.607], [8.924, 5.634, 20.828], [10.673, 1.648, 22.577], [3.764, 5.731, 18.713], [1.77, 8.699, 20.291], [5.424, 7.224, 24.389], [5.407, 6.801, 18.609], [7.172, 9.62, 22.381], [10.672, 4.371, 22.383], [3.911, 4.927, 14.982], [7.026, 9.455, 20.29], [8.771, 1.613, 19.157], [7.174, 8.369, 23.964], [1.715, 3.391, 19.786], [8.918, 1.359, 17.205], [5.419, 4.415, 24.338], [8.92, 4.416, 24.339], [1.99, 5.664, 20.816], [7.173, 1.647, 22.578], [5.504, 8.055, 20.275], [8.926, 7.224, 24.39], [5.423, 0.534, 22.864], [7.24, 5.785, 18.658], [2.696, 0.635, 20.286], [3.673, 4.37, 22.379], [5.644, 1.951, 17.952], [7.376, 4.496, 20.225], [1.922, 0.535, 22.862], [5.158, 6.659, 16.604], [5.423, 5.785, 22.865], [5.422, 9.664, 24.338], [8.922, 0.536, 22.864], [7.173, 4.369, 22.381], [5.35, 10.61, 20.75], [8.876, 7.098, 18.218], [1.921, 9.665, 24.335], [9.302, 3.435, 19.707], [8.701, 8.202, 20.125], [3.673, 9.619, 22.38], [10.673, 3.12, 23.965], [10.427, 9.387, 20.002], [1.922, 5.785, 22.865], [1.922, 7.224, 24.39], [8.633, 8.97, 15.179], [7.154, 10.754, 18.699], [9.253, 6.913, 13.484], [10.698, 0.809, 19.347], [4.174, 2.827, 19.035], [9.822, 3.749, 15.926], [5.712, 4.973, 15.109], [1.675, 2.51, 17.148], [10.486, 5.996, 18.637], [2.731, 1.842, 14.302], [1.571, 8.602, 12.584], [0.288, 6.129, 9.223], [5.495, 8.659, 13.848], [2.142, 1.599, 18.659], [5.696, 3.244, 16.527], [7.91, 0.817, 13.377], [3.774, 9.065, 15.849], [2.056, 6.576, 16.642]]}, "run_times": ["melt and quench of 2 cells with the learned potential PET-MAD, 64 runs (161 atoms): 2,244 to 7,553 s each on 4 vCPUs (AMD EPYC, Intel Xeon).", "r²SCAN relaxation, 122 runs (161 atoms): 326 to 2,683 s each on 16 vCPUs (AMD EPYC, Intel Xeon).", "HSE06 single point, 2 runs (161 atoms): 611 to 837 s each on 16 vCPUs (AMD EPYC)."]}